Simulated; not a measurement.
{"formula": "BaAs2F8", "space_group": "C2/m", "property": "refractive index and optical absorption", "method": {"name": "r²SCAN+rVV10 by independent particles, moved to HSE06's gap, without excitons, local fields, phonons or spin–orbit coupling", "program": "dft", "known_error": "In our tests on 54 crystals with direct gaps over 1.2 eV, it missed the refractive index measured below the gap by 3% on average, while Abbe numbers were about a quarter too high, and absorption near the edge was often only half the measured."}, "notes": ["Local fields would lower the index and the absorption most for light polarised perpendicular to its layers. In our tests on four layered semiconductors, that index less the one within the layers was 0.2 to 0.6 too high, so a large birefringence may be half the real one, and a small one many times too small or of the wrong sign.", "The onsets rest on HSE06's gap, which is too narrow in such halides, and leave out excitons, which lower a real edge and so take back part of that error. In our tests on five, that gap lay from 1.5 eV under the measured edge of absorption to 0.3 above it.", "Coordinates of k are in the reciprocal axes of the conventional cell.", "The remaining notes are on the crystal's structure and ground state.", "The gap of a halide in r²SCAN+rVV10 is typically 25 to 35% too narrow, by our tests."], "values": {"refractive_index_at_long_wavelengths": 1.62, "electronic_permittivity": 2.62, "refractive_index_at_589_nm": 1.64, "refractive_index_at_589_nm_by_polarisation": {"at 26° from c": 1.59, "along b": 1.63, "at 19° from a": 1.69}, "birefringence_at_long_wavelengths": 0.096, "birefringence_at_589_nm": 0.103, "abbe_number": 52, "onset_of_direct_absorption_at_1_per_μm_eV": 6.12, "onset_above_band_gap_eV": 0.02, "onset_of_direct_absorption_at_10_per_μm_eV": 6.57, "direct_absorption_at_589_nm_per_μm": 0, "efficiency_of_an_ideal_solar_cell_0.5_μm_thick_by_direct_absorption_percent": 0.0}, "structure": {"cell": {"a": 9.355, "b": 5.044, "c": 6.855, "beta": 97.24}, "sites": [["Ba", "2a", 0, 0, 0], ["As", "4i", 0.3346, 0, 0.3576], ["F", "4i", 0.1374, 0, 0.4109], ["F", "4i", 0.5064, 0, 0.7986], ["F", "8j", 0.2291, 0.2476, 0.8104]], "relaxed_in": "r²SCAN+rVV10", "starting_structure": "a calculated one from the Alexandria database"}, "ground_state": {"method": "r²SCAN+rVV10", "program": "dft", "energy_above_hull_meV_per_atom": 36, "magnetic_order": "none"}, "notes_on_the_results": {"notes": ["Every transition is moved up by 1.06 eV, which makes the least direct gap 6.11 eV, as in HSE06. That is also its band gap, to within 0.02 eV.", "The transition across r²SCAN+rVV10's least direct gap, at a point near k = (0, 0.5, 0), is weak: its Kane energy 2|p|²/m is 0.54 eV, as a mean over polarisations. The first transition at that point whose mean Kane energy is 1 eV or more lies 1.00 eV higher.", "Some polarisation reaches 1 per μm at 6.11 eV, and at 6.45 eV all of them do, a spread of 0.34 eV. The first polarisation lies perpendicular to the bc plane and the last nearly perpendicular to the ab plane, 78° apart.", "Up to 13 eV, the mean ε₂, smoothed by 0.1 eV, has 7 peaks, of which the lowest in energy and the most prominent are 1.1 at 6.7 eV, 3.6 at 8.4 eV, 2.8 at 9.2 eV and 2.6 at 12.0 eV."]}, "run_times": {"this_property": ["HSE06 single point with band energies (11 atoms, 36 k-points, bands at 5 k-points): 17 s on 16 vCPUs (AMD EPYC).", "r²SCAN+rVV10 single point with independent-particle optics, 2 runs (11 atoms, 108 k-points): 20 s (1 k-point for the optics, 27 empty bands) and 9.2 min (40 empty bands, k·p interpolation between the k-points) on 4 vCPUs (AMD EPYC).", "Together these used 43 vCPU-minutes."]}}